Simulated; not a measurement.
{"formula": "Ba2AgF8", "space_group": "Immm", "property": "surface energy and band edges", "of": {"face": "(0 0 1)", "termination": "half a plane of AgF2, with 2 F at 1.45 Å beneath it as cut"}, "method": {"name": "r²SCAN on a slab", "program": "dft"}, "notes": ["The cut leaves half of one plane on each side, and a face that ends in a whole plane can have very different values.", "The cut breaks 16.0 Ag–F (1.94 to 2.87 Å) and 8.0 Ba–F (2.65 Å) bonds per nm², besides 4.0 F–F (2.01 Å) contacts, for the two new faces together.", "The slab is bare and stoichiometric. A learned potential (PET-OMat) chose its cut and starting positions, from which r²SCAN relaxed it, with its middle held.", "The remaining notes are on the crystal's structure and ground state.", "Where the moments lie on non-metals, the gap in r²SCAN can be far narrower than a hybrid functional's.", "r²SCAN can choose the wrong magnetic order, or give one to a crystal that really has none."], "caution": "Some of these results are doubtful; see the notes after them.", "structure": {"cell": {"a": 4.692, "b": 5.313, "c": 13.539}, "sites": [["Ag", "2a", 0, 0, 0], ["Ba", "4i", 0, 0, 0.3189], ["F", "4h", 0, 0.1891, 0.5], ["F", "4j", 0.5, 0, 0.2204], ["F", "8l", 0, 0.2412, 0.1072]], "relaxed_in": "r²SCAN", "starting_structure": "a calculated one from the Alexandria database", "slab": {"atoms": 44, "thickness_A": 13.5, "surface_cell": {"a": 5.31, "b": 9.38, "gamma": 90.0}}}, "values": {"surface_energy_J_per_m2": null, "ionisation_energy_eV": null, "electron_affinity_eV": null}, "ground_state": {"method": "r²SCAN", "program": "dft", "energy_above_hull_meV_per_atom": 40, "magnetic_order": "antiferromagnetic"}, "notes_on_the_results": {"notes": ["More than 3.5 Å below the face, neighbouring atoms move 0.5 Å against each other as the slab relaxes, so it may no longer be a piece of this crystal. So its figures are unreliable, and none is given as a value.", "The remaining notes are on the crystal's structure and ground state.", "Started from a learned potential's guess instead, DFT relaxes the crystal into another form, with space group C2/m and 15.28 Å³ per atom, which is 29 meV per atom lower, and which the energy above the hull doesn't count."], "on_the_method": {"known_error": "None applies, since it gives no value."}}, "run_times": {"this_property": ["The learned potential PET-OMat, first guess at the structure, which DFT may not use (22 atoms): 11 s on 4 vCPUs (AMD EPYC).", "The learned potential PET-OMat, screening and relaxations of candidate slabs, 7 runs: from 11 s (at most 96 atoms) to 12 min (at most 96 atoms, 9 faces) on 16 vCPUs (AMD EPYC), summing to 31 min.", "r²SCAN relaxation in a fixed cell, 7 runs (spin-polarised, cell with vacuum): from 67 s (44 atoms, 8 k-points, 7 steps) to 10 min (176 atoms, 6 k-points, 10 steps) on 16 vCPUs (AMD EPYC), summing to 40 min.", "r²SCAN single point, 17 runs (spin-polarised): from 14 s (22 atoms, 48 k-points) to 18 min (110 atoms, 24 k-points, cell with vacuum) on 16 vCPUs (AMD EPYC), summing to 64 min.", "r²SCAN single point (22 atoms, 32 k-points, spin-polarised): 33 s on 4 vCPUs (AMD EPYC).", "r²SCAN single point (176 atoms, 24 k-points, spin-polarised, cell with vacuum): 23 min on 32 vCPUs (AMD EPYC).", "r²SCAN single point with band energies, 2 runs (bands at 14 k-points, spin-polarised, cell with vacuum): 4.8 min (132 atoms, 4 k-points) and 8.7 min (176 atoms, 6 k-points) on 16 vCPUs (AMD EPYC).", "r²SCAN single point with band energies (22 atoms, 30 k-points, bands at 1 k-point, spin-polarised): 24 s on 4 vCPUs (AMD EPYC).", "HSE06 single point with band energies (22 atoms, 30 k-points, bands at 3 k-points, spin-polarised): 62 s on 16 vCPUs (AMD EPYC).", "HSE06 single point, 2 runs (4 k-points, spin-polarised, cell with vacuum): 8.5 min (88 atoms) and 17 min (110 atoms) on 16 vCPUs (AMD EPYC).", "Together these used 59 vCPU-hours.", "These runs were for 5 cuts of its faces together."]}}